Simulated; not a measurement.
{"formula": "LaMg8Ag4", "space_group": "I4/mmm", "property": "optical response and colour of a metal", "method": {"name": "r²SCAN", "program": "dft", "known_error": "In our tests on 21 metals, its reflectance near 633 nm missed the measured one by 4 percentage points in the median, but by 19 to 28 in copper, TiN and AuAl₂, and in an earlier test by 38 in VN."}, "notes": ["The spectrum is that of independent particles, without local fields or spin–orbit coupling. The free electrons' damping isn't calculated, but taken as 0.1 eV. The transitions between bands are smeared by 0.1 eV, and their lifetimes, which would smooth peaks and dips, are left out.", "A reflectance is a flat surface's at normal incidence, and the colour is that of its mirror reflection in daylight. They and ε are means over polarisations. The film is free-standing and has that mean ε, and the sunlight is AM1.5G. The sphere is far smaller than the wavelength, and a value for a range is a mean over photon energy. The dip is the lowest clear local minimum from 390 to 750 nm, and its place is only rough.", "r²SCAN puts the filled d bands of Ag too high, so any transitions from them begin too low, in a true metal by some tenths of an eV. r²SCAN misplaces the f levels of La, so the transitions from or to them are unreliable.", "The lowest plasmon is taken as the first energy at which ε₁ rises through zero with an ε₂ under 2, or under 5 if that zero is sharp. The strongest peak of energy loss can lie far higher. Over 8 eV ε₁ often grazes zero, so the plasmon can be many eV wide, and another zero could have counted. Its energy hasn't been tested against measurement."], "structure": {"cell": {"a": 9.9, "c": 5.616}, "sites": [["La", "2a", 0, 0, 0], ["Mg", "8i", 0.3459, 0, 0], ["Mg", "8j", 0.2828, 0.5, 0], ["Ag", "8f", 0.25, 0.25, 0.25]], "relaxed_in": "r²SCAN", "starting_structure": "a calculated one from the Alexandria database"}, "values": {"unscreened_plasma_energy_of_free_electrons_eV": 4.16, "least_unscreened_plasma_energy_over_polarisations_eV": 3.94, "polarisation_of_plasmon_and_onset": "along c", "lowest_plasmon_eV": 9.48, "interband_onset_eV": null, "reflectance_percent": {"450 nm": 58, "550 nm": 71, "633 nm": 70, "650 nm": 70}, "permittivity_at_633_nm": {"ε1": -14, "ε2": 16}, "dip_in_reflectance": {"wavelength_nm": 450, "reflectance_percent": 58}, "interband_ε2": {"0.5 eV": 143, "0.75 eV": 66, "1 eV": 36, "1.25 eV": 23, "1.5 eV": 16, "2 eV": 15, "3 eV": 8.5, "5 eV": 2.8}, "plasmonic_quality_−ε1/ε2_at_633_nm": 0.87, "colour_CIELAB": {"L*": 87, "a*": -3, "b*": 9, "C*": 10}, "sunlight_absorbed_by_an_opaque_piece_percent": 26, "daylight_through_a_10_nm_film_percent": 30, "width_of_hyperbolic_range_eV": 0.0, "absorption_of_a_small_sphere_in_water_um2_per_um3": {"400 to 700 nm": 21, "700 to 1350 nm": 3.9}, "mean_interband_ε2_from_800_to_2500_nm": 47}, "ground_state": {"method": "r²SCAN", "program": "dft", "energy_above_hull_meV_per_atom": 2, "magnetic_order": "none"}, "notes_on_the_results": {"notes": ["The free electrons' plasma energy is 4.16 eV (3.9 across c and 4.6 along c). The plasmon is given for light polarised along c, where the crystal conducts best. With the transitions between bands, the lowest plasmon lies at 9.48 eV, where that polarisation's ε₁ rises through zero and ε₂, with the free electrons' part, is 0.71.", "For light polarised along c, the ε₂ of the transitions between bands is already over 1 at 0.3 eV, the lowest energy that is looked at, so no onset is given. A clear window, in which it stays under 1 just above the plasmon, is looked for only where the plasmon lies under 5 eV.", "At 633 nm, depending on the polarisation, it reflects 68% across c and 75% along c, a contrast of 7 points.", "The absorption of a small sphere of it in water has no strong, clear peak between 0.5 and 5 eV, but rises to 188 μm² per μm³ by 5 eV. The sphere's plasmon needs ε₁ near −3.5 and a small ε₂."]}, "run_times": {"this_property": ["r²SCAN single point with independent-particle optics (13 atoms, 256 k-points, 128-point k-mesh for the optics, 177 bands, k·p interpolation between the k-points): 1.8 min on 4 vCPUs (AMD EPYC)."]}}